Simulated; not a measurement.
{"formula": "Ba3LaIrO6", "space_group": "R-3c", "property": "Seebeck coefficient against doping and temperature", "of": {"carriers": "holes"}, "method": {"name": "Boltzmann equation at a constant relaxation time, on HSE06's bands with spin–orbit coupling, as our own script fitted them to its levels and r²SCAN's", "program": "The DFT code and BoltzTraP2 26.3.1", "known_error": "In our only tests with gaps over 1 eV in r²SCAN, on three oxides and TiCoSb, whose gaps reach 2.2 eV, it fell short of all 14 measured coefficients, typically by a third."}, "notes": ["BoltzTraP2 interpolated the bands from 96 k-points that symmetry leaves distinct, and misses further points near the edges by about 1 meV.", "Each mass is that of one parabolic band with as many holes and the same conductivity or Seebeck coefficient.", "The values without an axis are for grains of all orientations side by side.", "While one sign of carrier conducts, the coefficient depends on how the relaxation time changes with energy, and not on its length. The second set of values has scattering in proportion to the density of states, which in doped crystals missed measurements by more, nearly always falling short, and sometimes had the wrong sign.", "The highest power factor is sought among the dopings of 10¹⁷ to 10²¹ per cm³ that give the coefficient the carriers' own sign, and leave the Fermi level within 0.5 eV of the gap.", "Doping only moves the Fermi level in the static crystal's bands, which is crude at 10²¹ per cm³. Phonon drag and polarons are left out, and whether the crystal can be so doped or so heated isn't calculated.", "The remaining notes are on the crystal's structure and ground state.", "In our tests on compounds of Rh, Ir, Pd, Pt or Au with oxygen or a halogen, the gap in r²SCAN was typically 30 to 50% narrower than HSE06's, which may itself be too wide.", "With spin–orbit coupling a gap in r²SCAN is usually too narrow, so it needn't be nearer the real one than the gap without."], "caution": "Some of these results are doubtful; see the notes after them.", "values": {"net_doping_per_cm3": [1e+18, 1e+19, 1e+20, 1e+21], "seebeck_coefficient_microvolt_per_K": {"300 K": [751, 553, 354, 148], "600 K": [776, 578, 378, 174], "900 K": [788, 589, 390, 186]}, "seebeck_coefficient_with_scattering_by_density_of_states_microvolt_per_K": {"300 K": [757, 559, 360, 154], "600 K": [780, 582, 382, 178], "900 K": [792, 593, 394, 190]}, "seebeck_coefficient_by_axis_microvolt_per_K": {"a": {"300 K": [749, 551, 352, 144], "600 K": [772, 573, 374, 168], "900 K": [784, 585, 386, 182]}, "c": {"300 K": [754, 556, 357, 153], "600 K": [781, 582, 384, 179], "900 K": [792, 593, 394, 190]}}, "conductivity_over_relaxation_time_1e18_per_ohm_m_s": {"300 K": [0.0027, 0.027, 0.27, 2.5], "600 K": [0.0018, 0.018, 0.18, 1.6], "900 K": [0.0013, 0.013, 0.13, 1.2]}, "conductivity_over_relaxation_time_by_axis_1e18_per_ohm_m_s": {"a": {"300 K": [0.0022, 0.022, 0.22, 2.0], "600 K": [0.0015, 0.015, 0.14, 1.3], "900 K": [0.001, 0.01, 0.1, 0.91]}, "c": {"300 K": [0.0037, 0.037, 0.37, 3.4], "600 K": [0.0026, 0.026, 0.25, 2.3], "900 K": [0.0019, 0.019, 0.19, 1.7]}}, "fermi_level_below_the_valence_band_top_eV": {"300 K": [-0.19, -0.13, -0.07, 0.0], "600 K": [-0.41, -0.29, -0.17, -0.04], "900 K": [-0.63, -0.46, -0.28, -0.09]}, "conductivity_mass_in_electron_masses": {"300 K": [10, 10, 10, 11], "600 K": [15, 15, 16, 17], "900 K": [21, 21, 22, 24]}, "seebeck_mass_in_electron_masses": {"300 K": [7.4, 7.4, 7.2, 6.0], "600 K": [4.5, 4.5, 4.4, 3.8], "900 K": [3.3, 3.2, 3.2, 2.8]}, "highest_power_factor_over_relaxation_time_1e10_W_per_m_K2_s": {"300 K": 5.9, "600 K": 5.0, "900 K": 4.1}, "doping_at_that_power_factor_per_cm3": {"300 K": 6e+20, "600 K": 8e+20, "900 K": 8e+20}, "seebeck_coefficient_at_that_power_factor_microvolt_per_K": {"300 K": 194, "600 K": 198, "900 K": 203}, "gap_of_these_bands_eV": 2.76}, "structure": {"cell": {"a": 10.362, "c": 11.957}, "sites": [["Ba", "18e", 0.3686, 0, 0.25], ["La", "6a", 0, 0, 0.25], ["Ir", "6b", 0, 0, 0], ["O", "36f", 0.0203, 0.174, 0.3932]], "relaxed_in": "r²SCAN", "starting_structure": "a guess, made by putting other elements into another crystal's structure, and relaxing or resizing it with learned potentials"}, "ground_state": {"method": "r²SCAN", "program": "dft", "energy_above_hull_meV_per_atom": 0, "magnetic_order": "none"}, "notes_on_the_results": {"notes": ["The holes are so heavy that they may hop rather than move in bands, which the calculation assumes.", "The bands are r²SCAN's, corrected by a fit to HSE06's own levels at 36 k-points. Near the edges the fit misses a point that is left out of it by about 3 meV, on average.", "The bands have a gap of 2.76 eV, against a gap of 1.76 eV in r²SCAN with spin–orbit coupling. HSE06 places f bands only roughly, so these results would be unreliable if the narrow f bands of La lay near a band edge, which this calculation doesn't tell.", "Within 0.3 eV of their top, the valence bands have maxima at the zone-boundary point k = (0.5, 0.5, 0) (one valley) and at the zone-boundary point k = (0, 1, 0.5) (one valley, 0.05 eV lower). Here k is in the reciprocal axes of the conventional cell. Valleys with a barrier of under 15 meV between them count as one."]}, "run_times": {"this_property": ["r²SCAN+SOC single point with band energies, 4 runs (22 atoms, 32 k-points): from 14 s (bands at 6 k-points) to 1.9 min (bands at 66 k-points) on 16 vCPUs, summing to 4.5 min.", "Gaussian-process model of a hybrid's correction to the bands, 3 runs: 1 to 2 s each on 4 vCPUs (Intel Xeon), summing to 4 s.", "HSE06+SOC single point with band energies, 5 runs (22 atoms, 3×3×3 k-mesh, bands at 6 k-points, light settings): 2.5 to 3.2 min each on 32 vCPUs, summing to 14 min.", "BoltzTraP2, band interpolation and Boltzmann transport (22 atoms, 11 bands, 96 irreducible k-points): 4 s on 4 vCPUs (Intel Xeon).", "BoltzTraP2, band interpolation and search for valleys (22 atoms, 11 bands, 96 irreducible k-points): 2 s on 4 vCPUs (Intel Xeon).", "Together these used 8.9 vCPU-hours."]}}